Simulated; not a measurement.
{"formula": "Ag2CdSiTeSe3", "space_group": "Cm", "property": "electronic permittivity and Born charges", "method": {"name": "HSE06 perturbation theory, with the ions held, on the structure from r²SCAN+rVV10", "program": "dft", "known_error": "In our tests of HSE06 on 19 crystals without moments, the electronic permittivity was typically 2% from the measured one, and at worst 35% too low."}, "notes": ["Those differ slightly, which adds to the error of any difference between the runs, and can by itself fail a check.", "The indices and the reflectance, at normal incidence, hold well below the gap and above the vibrations, and the polarisability is by Clausius and Mossotti's relation. A single permittivity is a mean over directions, and the single index and the reflectance follow from the mean electronic permittivity. The principal indices are listed lowest first, and the birefringence is their spread.", "Tensors have x along a and y in the plane of a and b, and a Born tensor is that of the atom at its site's listed position, with a row for each direction of the field. An element's sites are numbered in the structure's order.", "The structure's stability wasn't tested in HSE06.", "The values leave out spin–orbit coupling.", "The remaining notes are on the crystal's structure and ground state.", "r²SCAN+rVV10 puts Cu's and Ag's filled d levels too high, so such a compound's gap is typically 0.6 to 1.1 eV too narrow, and can close."], "caution": "Some of these results are doubtful; see the notes after them.", "structure": {"cell": {"a": 8.453, "b": 8.272, "c": 7.328, "beta": 124.04}, "sites": [["Ag", "4b", 0, 0.2284, 0], ["Cd", "2a", 0.4725, 0, 0.4823], ["Si", "2a", 0.965, 0, 0.4795], ["Te", "2a", 0.3234, 0, 0.7419], ["Se", "2a", 0.8543, 0, 0.7006], ["Se", "4b", 0.3675, 0.2787, 0.2518]], "relaxed_in": "r²SCAN+rVV10", "starting_structure": "a calculated one from the Open Quantum Materials Database"}, "values": {"electronic_permittivity": 7.03, "refractive_index": 2.65, "principal_refractive_indices": [2.619, 2.641, 2.695], "birefringence": 0.076, "reflectance_below_the_gap": 0.205, "electronic_polarisability_Å3_per_formula_unit": 33.8, "electronic_permittivity_tensor": [[7.11, 0, 0.14], [0, 6.86, 0], [0.14, 0, 7.13]], "born_charges_e": [{"site": "Ag", "mean": 1.16, "tensor": [[1.13, 0.06, -0.03], [-0.03, 1.04, 0.09], [0.06, 0.04, 1.32]]}, {"site": "Cd", "mean": 2.38, "tensor": [[2.76, 0, -0.07], [0, 2.77, 0], [-0.02, 0, 1.6]]}, {"site": "Si", "mean": 2.61, "tensor": [[2.64, 0, 0.06], [0, 2.66, 0], [-0.08, 0, 2.53]]}, {"site": "Te", "mean": -1.47, "tensor": [[-2.14, 0, -0.25], [0, -0.84, 0], [-0.29, 0, -1.42]]}, {"site": "Se1", "mean": -1.94, "tensor": [[-2.82, 0, 0.51], [0, -1.23, 0], [0.35, 0, -1.77]]}, {"site": "Se2", "mean": -1.95, "tensor": [[-1.35, -0.16, -0.09], [0, -2.71, -0.48], [-0.04, -0.41, -1.79]]}]}, "ground_state": {"method": "r²SCAN+rVV10", "program": "dft", "energy_above_hull_meV_per_atom": 62, "magnetic_order": "none"}, "notes_on_the_results": {"notes": ["The field's k-mesh was a little too coarse. So HSE06's response is corrected by two thirds of the change that r²SCAN shows from that mesh to a converged one, since HSE06's electronic permittivity changed by about that share in our tests. Uncorrected, the mean electronic permittivity is 6.91.", "Where the gap without exact exchange is narrow or closed, as it is here, HSE06's electronic permittivity can be far off."]}, "run_times": {"this_property": ["HSE06 single point (8 atoms, 36 k-points): 29 s on 16 vCPUs (AMD EPYC).", "HSE06 DFPT permittivity and Born charges with their ground state (8 atoms, 36 k-points): 13 min on 16 vCPUs (AMD EPYC).", "HSE06 DFPT permittivity and Born charges with their ground state (8 atoms, 147 k-points): 44 min on 32 vCPUs (AMD EPYC).", "r²SCAN DFPT permittivity and Born charges with their ground state, 2 runs (8 atoms): 87 s (36 k-points) and 4.1 min (147 k-points) on 16 vCPUs (AMD EPYC).", "r²SCAN DFPT permittivity and Born charges with their ground state (8 atoms, 180 k-points, further k-points of its own for the field's response): 2.5 min on 16 vCPUs (AMD EPYC).", "Together these used 29 vCPU-hours."]}}